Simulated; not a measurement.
{"series": "Si on In in InAlP₂", "what_changes": "the dopant's concentration, and with it the shape of its ordered array", "about": "These values are gathered from the members' own records, and the series may have further members that aren't given here. A pair of members is compared in the methods that have both. The methods disagree on it if two put it in opposite orders, each by more than any stated margin, and it's otherwise too close to tell if one is within that margin. Signs are counted likewise. A percentage is null where the mean size is within the margin. Agreement between methods doesn't show that they're right.", "quantities": [{"quantity": "free electrons for each dopant, with holes negative", "methods_and_checks": ["Plane-wave PAW calculations in VASP 6.6.1 (our patched build) of ordered supercells with the undoped lattice, on r²SCAN's structures (with rVV10 in a layered host), with no spin–orbit coupling. Our own script unfolds their bands onto the host's."], "members": [{"member": "3.12% of the In sites (3.4×10²⁰ cm⁻³)", "note": "In TASK the conduction edge is another state than in the other methods.", "r²SCAN": 1.0, "TASK": 1.0, "LAK": 1.0}, {"member": "6.25% of the In sites (6.8×10²⁰ cm⁻³)", "note": "In TASK the conduction edge is another state than in the other methods.", "HSE06": 1.0, "r²SCAN": 1.0, "TASK": 1.0, "LAK": 1.0}, {"member": "12.5% of the In sites (1.4×10²¹ cm⁻³)", "note": "In HSE06, r²SCAN, TASK and LAK its effect on the Fermi level is uncertain. In TASK the conduction edge is another state than in the other methods.", "HSE06": 1.0, "r²SCAN": 1.0, "TASK": 1.0, "LAK": 1.0}], "agreement": {"margin": 0.15, "all methods": {"on_each_member's_sign": {"agree": 3, "disagree": 0}, "on_each_pair's_order": {"agree": 0, "disagree": 0, "too_close_to_tell": 3}}, "TASK against r²SCAN": {"on_each_member's_sign": {"agree": 3, "disagree": 0}, "on_each_pair's_order": {"agree": 0, "disagree": 0, "too_close_to_tell": 3}, "mean_difference": 0.0, "mean_absolute_difference_as_percent_of_the_mean_size": 0.0, "mean_absolute_difference_in_changes_between_members_as_percent_of_their_mean_size": null}, "LAK against r²SCAN": {"on_each_member's_sign": {"agree": 3, "disagree": 0}, "on_each_pair's_order": {"agree": 0, "disagree": 0, "too_close_to_tell": 3}, "mean_difference": 0.0, "mean_absolute_difference_as_percent_of_the_mean_size": 0.0, "mean_absolute_difference_in_changes_between_members_as_percent_of_their_mean_size": null}, "HSE06 against r²SCAN": {"on_each_member's_sign": {"agree": 2, "disagree": 0}, "on_each_pair's_order": {"agree": 0, "disagree": 0, "too_close_to_tell": 1}, "mean_difference": 0.0, "mean_absolute_difference_as_percent_of_the_mean_size": 0.0, "mean_absolute_difference_in_changes_between_members_as_percent_of_their_mean_size": null}}}, {"quantity": "the change in the gap between the host's band edges, at the undoped lattice, in eV", "methods_and_checks": ["Plane-wave PAW calculations in VASP 6.6.1 (our patched build) of ordered supercells with the undoped lattice, on r²SCAN's structures (with rVV10 in a layered host), with no spin–orbit coupling. Our own script unfolds their bands onto the host's. None of these functionals has the carriers' dynamical screening, which narrows a real doped crystal's gap, and only the hybrid has part of their exchange. The gap's narrowing by carriers missed our check: for Si in β-Ga₂O₃ and Zn in GaAs, HSE06 gave only about 12% of that inferred from measurements, and the meta-GGAs about 5%. For 11 isovalent dopants in tetrahedral hosts and In₂O₃, HSE06's change of gap, with the lattice free, always had the measured sign, and a median error of 0.02 eV, or 18% (15 to 34% in the meta-GGAs). It missed our check on the differences between one host's dopants. The array's shape matters. For 147 dopants in two shapes of cell, scaled to one concentration, r²SCAN's change of gap differed by a median of 0.012 eV (28% of it), and for one in ten by over 0.04 eV, or more than its own size. The edges are the host's own, at Γ and at M, and each is the mean of any states that the dopant splits, at one k-point of the cell. Its own states, a split-off one or another valley may lie further into the gap."], "members": [{"member": "3.12% of the In sites (3.4×10²⁰ cm⁻³)", "note": "In TASK the conduction edge is another state than in the other methods.", "r²SCAN": -0.051, "TASK": -0.08, "LAK": -0.059}, {"member": "6.25% of the In sites (6.8×10²⁰ cm⁻³)", "note": "In TASK the conduction edge is another state than in the other methods.", "HSE06": -0.046, "r²SCAN": -0.029, "TASK": -0.038, "LAK": -0.037}, {"member": "12.5% of the In sites (1.4×10²¹ cm⁻³)", "note": "In HSE06, r²SCAN, TASK and LAK its effect on the Fermi level is uncertain. In TASK the conduction edge is another state than in the other methods.", "HSE06": -0.112, "r²SCAN": -0.076, "TASK": -0.091, "LAK": -0.09}], "agreement": {"margin": 0.01, "all methods": {"on_each_member's_sign": {"agree": 3, "disagree": 0}, "on_each_pair's_order": {"agree": 3, "disagree": 0}}, "TASK against r²SCAN": {"on_each_member's_sign": {"agree": 3, "disagree": 0}, "on_each_pair's_order": {"agree": 3, "disagree": 0}, "mean_difference": -0.0177, "mean_absolute_difference_as_percent_of_the_mean_size": 34.0, "mean_absolute_difference_in_changes_between_members_as_percent_of_their_mean_size": 42.6}, "LAK against r²SCAN": {"on_each_member's_sign": {"agree": 3, "disagree": 0}, "on_each_pair's_order": {"agree": 3, "disagree": 0}, "mean_difference": -0.01, "mean_absolute_difference_as_percent_of_the_mean_size": 19.2, "mean_absolute_difference_in_changes_between_members_as_percent_of_their_mean_size": 12.8}, "HSE06 against r²SCAN": {"on_each_member's_sign": {"agree": 2, "disagree": 0}, "on_each_pair's_order": {"agree": 1, "disagree": 0}, "mean_difference": -0.0265, "mean_absolute_difference_as_percent_of_the_mean_size": 50.5, "mean_absolute_difference_in_changes_between_members_as_percent_of_their_mean_size": 40.4}}}, {"quantity": "the Fermi level's depth into the conduction band, in eV", "methods_and_checks": ["Plane-wave PAW calculations in VASP 6.6.1 (our patched build) of ordered supercells with the undoped lattice, on r²SCAN's structures (with rVV10 in a layered host), with no spin–orbit coupling. Our own script unfolds their bands onto the host's. The rise of the absorption edge, or of the Fermi level over the valence edge, missed our check: for 10 donors in oxides and GaN, HSE06's was always above the measured one, by a median of 0.24 eV, or 82%, and the meta-GGAs' by 0.23 to 0.29 eV. It had the right order in 39 of the 41 pairs of one lab's samples that differ by over 0.05 eV. Between two shapes of cell, for 120 donors and acceptors in r²SCAN, the dopant's effect on the Fermi level differed by a median of 0.006 eV (2% of its depth), and for one in ten by over 0.04 eV (9%). Its effect on the mass differed by under 4% of the mass for nine in ten."], "members": [{"member": "3.12% of the In sites (3.4×10²⁰ cm⁻³)", "note": "In TASK the conduction edge is another state than in the other methods.", "r²SCAN": 0.155, "TASK": 0.304, "LAK": 0.143}, {"member": "6.25% of the In sites (6.8×10²⁰ cm⁻³)", "note": "In TASK the conduction edge is another state than in the other methods.", "HSE06": 0.256, "r²SCAN": 0.222, "TASK": 0.373, "LAK": 0.206}, {"member": "12.5% of the In sites (1.4×10²¹ cm⁻³)", "note": "In HSE06, r²SCAN, TASK and LAK its effect on the Fermi level is uncertain. In TASK the conduction edge is another state than in the other methods.", "HSE06": 0.403, "r²SCAN": 0.357, "TASK": 0.503, "LAK": 0.339}], "agreement": {"margin": 0.03, "all methods": {"on_each_member's_sign": {"agree": 3, "disagree": 0}, "on_each_pair's_order": {"agree": 3, "disagree": 0}}, "TASK against r²SCAN": {"on_each_member's_sign": {"agree": 3, "disagree": 0}, "on_each_pair's_order": {"agree": 3, "disagree": 0}, "mean_difference": 0.149, "mean_absolute_difference_as_percent_of_the_mean_size": 60.8, "mean_absolute_difference_in_changes_between_members_as_percent_of_their_mean_size": 2.5}, "LAK against r²SCAN": {"on_each_member's_sign": {"agree": 3, "disagree": 0}, "on_each_pair's_order": {"agree": 3, "disagree": 0}, "mean_difference": -0.0153, "mean_absolute_difference_as_percent_of_the_mean_size": 6.3, "mean_absolute_difference_in_changes_between_members_as_percent_of_their_mean_size": 3.0}, "HSE06 against r²SCAN": {"on_each_member's_sign": {"agree": 2, "disagree": 0}, "on_each_pair's_order": {"agree": 1, "disagree": 0}, "mean_difference": 0.04, "mean_absolute_difference_as_percent_of_the_mean_size": 13.8, "mean_absolute_difference_in_changes_between_members_as_percent_of_their_mean_size": 8.9}}}, {"quantity": "the electrons' optical mass, in free electron masses", "methods_and_checks": ["Plane-wave PAW calculations in VASP 6.6.1 (our patched build) of ordered supercells with the undoped lattice, on r²SCAN's structures (with rVV10 in a layered host), with no spin–orbit coupling. Our own script unfolds their bands onto the host's. The masses missed our check against measured plasma energies: for 10 pairs of host and dopant, HSE06's median error was 32%, and the meta-GGAs' 19 to 34%. In HSE06, Mo in In₂O₃ got no mass, and counts as a miss. P in Ge was within 1%, Sn in In₂O₃ about 10% too light, C in GaAs 45% too heavy, and Nb in SrTiO₃ 65% too light. Two labs' masses for Al in ZnO themselves differ by a factor of 1.8. Between two shapes of cell, for 120 donors and acceptors in r²SCAN, the dopant's effect on the Fermi level differed by a median of 0.006 eV (2% of its depth), and for one in ten by over 0.04 eV (9%). Its effect on the mass differed by under 4% of the mass for nine in ten."], "members": [{"member": "3.12% of the In sites (3.4×10²⁰ cm⁻³)", "note": "In TASK the conduction edge is another state than in the other methods.", "r²SCAN": 0.439, "TASK": 0.555, "LAK": 0.466}, {"member": "6.25% of the In sites (6.8×10²⁰ cm⁻³)", "note": "In TASK the conduction edge is another state than in the other methods.", "HSE06": 0.437, "r²SCAN": 0.443, "TASK": 0.497, "LAK": 0.482}, {"member": "12.5% of the In sites (1.4×10²¹ cm⁻³)", "note": "In HSE06, r²SCAN, TASK and LAK its effect on the Fermi level is uncertain. In TASK the conduction edge is another state than in the other methods.", "HSE06": 0.43, "r²SCAN": 0.447, "TASK": 0.457, "LAK": 0.492}], "agreement": {"margin": 0.04, "all methods": {"on_each_member's_sign": {"agree": 3, "disagree": 0}, "on_each_pair's_order": {"agree": 0, "disagree": 0, "too_close_to_tell": 3}}, "TASK against r²SCAN": {"on_each_member's_sign": {"agree": 3, "disagree": 0}, "on_each_pair's_order": {"agree": 0, "disagree": 0, "too_close_to_tell": 3}, "mean_difference": 0.06, "mean_absolute_difference_as_percent_of_the_mean_size": 13.5, "mean_absolute_difference_in_changes_between_members_as_percent_of_their_mean_size": null}, "LAK against r²SCAN": {"on_each_member's_sign": {"agree": 3, "disagree": 0}, "on_each_pair's_order": {"agree": 0, "disagree": 0, "too_close_to_tell": 3}, "mean_difference": 0.037, "mean_absolute_difference_as_percent_of_the_mean_size": 8.4, "mean_absolute_difference_in_changes_between_members_as_percent_of_their_mean_size": null}, "HSE06 against r²SCAN": {"on_each_member's_sign": {"agree": 2, "disagree": 0}, "on_each_pair's_order": {"agree": 0, "disagree": 0, "too_close_to_tell": 1}, "mean_difference": -0.0115, "mean_absolute_difference_as_percent_of_the_mean_size": 2.6, "mean_absolute_difference_in_changes_between_members_as_percent_of_their_mean_size": null}}}, {"quantity": "the electrons' optical mass over that of the undoped host's rigid bands with as many, less one, in %", "methods_and_checks": ["Plane-wave PAW calculations in VASP 6.6.1 (our patched build) of ordered supercells with the undoped lattice, on r²SCAN's structures (with rVV10 in a layered host), with no spin–orbit coupling. Our own script unfolds their bands onto the host's. Between two shapes of cell, for 120 donors and acceptors in r²SCAN, the dopant's effect on the Fermi level differed by a median of 0.006 eV (2% of its depth), and for one in ten by over 0.04 eV (9%). Its effect on the mass differed by under 4% of the mass for nine in ten."], "members": [{"member": "3.12% of the In sites (3.4×10²⁰ cm⁻³)", "note": "In TASK the conduction edge is another state than in the other methods.", "r²SCAN": 4.0, "TASK": 10.0, "LAK": 4.0}, {"member": "6.25% of the In sites (6.8×10²⁰ cm⁻³)", "note": "In TASK the conduction edge is another state than in the other methods.", "HSE06": 3.0, "r²SCAN": 4.0, "TASK": 6.0, "LAK": 5.0}, {"member": "12.5% of the In sites (1.4×10²¹ cm⁻³)", "note": "In HSE06, r²SCAN, TASK and LAK its effect on the Fermi level is uncertain. In TASK the conduction edge is another state than in the other methods.", "HSE06": -1.0, "r²SCAN": 1.0, "TASK": 1.0, "LAK": 1.0}], "agreement": {"margin": 8.0, "all methods": {"on_each_member's_sign": {"agree": 0, "disagree": 0, "too_close_to_tell": 3}, "on_each_pair's_order": {"agree": 0, "disagree": 0, "too_close_to_tell": 3}}, "TASK against r²SCAN": {"on_each_member's_sign": {"agree": 0, "disagree": 0, "too_close_to_tell": 3}, "on_each_pair's_order": {"agree": 0, "disagree": 0, "too_close_to_tell": 3}, "mean_difference": 2.67, "mean_absolute_difference_as_percent_of_the_mean_size": null, "mean_absolute_difference_in_changes_between_members_as_percent_of_their_mean_size": null}, "LAK against r²SCAN": {"on_each_member's_sign": {"agree": 0, "disagree": 0, "too_close_to_tell": 3}, "on_each_pair's_order": {"agree": 0, "disagree": 0, "too_close_to_tell": 3}, "mean_difference": 0.333, "mean_absolute_difference_as_percent_of_the_mean_size": null, "mean_absolute_difference_in_changes_between_members_as_percent_of_their_mean_size": null}, "HSE06 against r²SCAN": {"on_each_member's_sign": {"agree": 0, "disagree": 0, "too_close_to_tell": 2}, "on_each_pair's_order": {"agree": 0, "disagree": 0, "too_close_to_tell": 1}, "mean_difference": -1.5, "mean_absolute_difference_as_percent_of_the_mean_size": null, "mean_absolute_difference_in_changes_between_members_as_percent_of_their_mean_size": null}}}, {"quantity": "the change in the gap once the lattice is free, in eV", "methods_and_checks": ["Plane-wave PAW calculations in VASP 6.6.1 (our patched build) of ordered supercells with the undoped lattice, on r²SCAN's structures (with rVV10 in a layered host), with no spin–orbit coupling. Our own script unfolds their bands onto the host's. None of these functionals has the carriers' dynamical screening, which narrows a real doped crystal's gap, and only the hybrid has part of their exchange. The gap's narrowing by carriers missed our check: for Si in β-Ga₂O₃ and Zn in GaAs, HSE06 gave only about 12% of that inferred from measurements, and the meta-GGAs about 5%. For 11 isovalent dopants in tetrahedral hosts and In₂O₃, HSE06's change of gap, with the lattice free, always had the measured sign, and a median error of 0.02 eV, or 18% (15 to 34% in the meta-GGAs). It missed our check on the differences between one host's dopants. The array's shape matters. For 147 dopants in two shapes of cell, scaled to one concentration, r²SCAN's change of gap differed by a median of 0.012 eV (28% of it), and for one in ten by over 0.04 eV, or more than its own size. The edges are the host's own, at Γ and at M, and each is the mean of any states that the dopant splits, at one k-point of the cell. Its own states, a split-off one or another valley may lie further into the gap. To that is added the undoped host's change of gap, in r²SCAN, under the strain that would free the doped cell."], "members": [{"member": "6.25% of the In sites (6.8×10²⁰ cm⁻³)", "note": "In TASK the conduction edge is another state than in the other methods.", "HSE06": -0.072, "r²SCAN": -0.055, "LAK": -0.063}, {"member": "12.5% of the In sites (1.4×10²¹ cm⁻³)", "note": "In HSE06, r²SCAN, TASK and LAK its effect on the Fermi level is uncertain. In TASK the conduction edge is another state than in the other methods.", "HSE06": -0.161, "r²SCAN": -0.125, "LAK": -0.139}], "agreement": {"margin": 0.01, "all methods": {"on_each_member's_sign": {"agree": 2, "disagree": 0}, "on_each_pair's_order": {"agree": 1, "disagree": 0}}, "r²SCAN against HSE06": {"on_each_member's_sign": {"agree": 2, "disagree": 0}, "on_each_pair's_order": {"agree": 1, "disagree": 0}, "mean_difference": 0.0265, "mean_absolute_difference_as_percent_of_the_mean_size": 22.7, "mean_absolute_difference_in_changes_between_members_as_percent_of_their_mean_size": 21.3}, "LAK against HSE06": {"on_each_member's_sign": {"agree": 2, "disagree": 0}, "on_each_pair's_order": {"agree": 1, "disagree": 0}, "mean_difference": 0.0155, "mean_absolute_difference_as_percent_of_the_mean_size": 13.3, "mean_absolute_difference_in_changes_between_members_as_percent_of_their_mean_size": 14.6}}}, {"quantity": "the lattice's mean linear strain over the dopants' density, in Å³", "methods_and_checks": ["r²SCAN in VASP 6.6.1 (our patched build): the stress of an ordered supercell, relaxed at the undoped lattice, over the host's stiffness. Against measured lattices, for 17 dopants in Si, Ge, diamond, GaAs, GaSb and two oxides, the median error in the strain over the dopants' density was 0.25 Å³, or 9%, with every sign right, which passed our check. In those oxides, Nb's in SrTiO₃ was 1% too large, and Sn's in In₂O₃ 37% too small. It has no layered host. "], "members": [{"member": "6.25% of the In sites (6.8×10²⁰ cm⁻³)", "note": "In TASK the conduction edge is another state than in the other methods.", "r²SCAN": -5.43}, {"member": "12.5% of the In sites (1.4×10²¹ cm⁻³)", "note": "In HSE06, r²SCAN, TASK and LAK its effect on the Fermi level is uncertain. In TASK the conduction edge is another state than in the other methods.", "r²SCAN": -5.17}]}]}